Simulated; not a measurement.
{"formula": "NdRh2B2C", "space_group": "I4/mmm", "property": "vacancy", "of": {"defect": "C vacancy", "charge": 0}, "method": {"name": "r²SCAN supercell, relaxed in a fixed cell", "program": "our DFT code", "known_error": "In 25 pure metals the vacancy's energy was 0.3 eV from the measured one on average and up to 1.1 eV off; no alloy or metallic compound was checked, and of magnetic compounds only two oxides, whose O vacancies were 0.3 and 0.9 eV too high."}, "notes": ["It is in a supercell of 54 atoms that repeats every 9.6 Å.", "The 4f electrons of Nd are held in the core, so their moments are left out, and their number can't change beside a vacancy.", "The remaining notes are on the crystal's structure and ground state.", "Nd is calculated as trivalent, with its 4f electrons held in the core, so their moment and levels are left out. Its PAW file is pslibrary's, regenerated with an added f projector that was set by agreement with VASP."], "values": {"formation_energy_with_its_atom_put_in_its_element_eV": -0.14, "the_same_with_no_atom_moved_eV": 0.6, "element_as": "graphite (space group P6_3/mmc)", "change_of_net_moment_without_4f_moments_muB": 0.0}, "structure": {"cell": {"a": 3.842, "c": 10.289}, "sites": [["Nd", "2a", 0, 0, 0], ["Rh", "4d", 0, 0.5, 0.25], ["B", "4e", 0, 0, 0.3543], ["C", "2b", 0, 0, 0.5]], "relaxed_in": "r²SCAN", "starting_structure": "a calculated one from the Materials Project"}, "ground_state": {"method": "r²SCAN", "program": "our DFT code", "energy_above_hull_meV_per_atom": 0, "magnetic_order_without_4f_moments": "none"}, "notes_on_the_results": {"notes": ["Since its energy is below zero, the perfect crystal would give up some C to the element.", "Relaxing moves the nearest atoms: 2 B by 0.48 Å outwards. The distances that shorten by 0.4 Å or more, to under 3.6 Å, are 2 B–Nd from 3.65 to 3.16 Å.", "A learned potential (PET-OMat) gave DFT its first guess, and found no other low minimum by pushing the atoms around this vacancy. From the undistorted crystal, DFT reached the same energy."]}, "run_times": {"this_property": ["The learned potential PET-OMat, relaxations of a supercell with a vacancy (53 atoms, 1 defect position): 27 s on 16 vCPUs (AMD EPYC).", "Our DFT code, r²SCAN relaxation in a fixed cell, 3 runs (3×3×3 k-mesh): from 16 s (54 atoms, 4 steps) to 21 s (53 atoms, 8 steps) on 16 vCPUs (Intel Xeon), summing to 56 s.", "Our DFT code, r²SCAN single point, 5 runs (53 atoms): from 12 s (3×3×3 k-mesh, spin-polarised) to 36 s (6×6×6 k-mesh) on 16 vCPUs, summing to 2.0 min.", "Our DFT code, r²SCAN single point, 3 runs: from 6 s (6 atoms, 243 k-points) to 18 s (53 atoms, 3×3×3 k-mesh) on 4 vCPUs, summing to 40 s.", "Together these used 57 vCPU-minutes.", "Its runs, timed or not, include those on the perfect crystal, but not any shared ones behind its element's energy."]}}